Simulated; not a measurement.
{"formula": "La3Ag2Sn", "space_group": "Cmmm", "property": "plasma frequency and Fermi velocity", "method": {"name": "r²SCAN", "program": "The DFT code and BoltzTraP2 26.3.1", "known_error": "In our tests on 28 metals, its plasma frequencies missed the measured ones by 13% in the median and were mostly too high, most of all in the magnets Fe and FeSn, at 1.7 and 2.6 times the measured."}, "notes": ["BoltzTraP2 interpolated the bands from 489 irreducible k-points. The sums over the Fermi surface are at 300 K, without spin–orbit coupling. The plasma frequency is Drude's, unscreened. All electrons are taken to have one mean free path λ, which isn't calculated. Correlations that make electrons heavier are left out.", "These are the figures of the magnetic order that is given, and can change much with that order."], "caution": "The crystal's structure or ground state is in some doubt; see the notes after the results.", "structure": {"cell": {"a": 5.294, "b": 15.944, "c": 4.119}, "sites": [["La", "2a", 0, 0, 0], ["La", "4i", 0, 0.333, 0], ["Ag", "4j", 0, 0.1713, 0.5], ["Sn", "2c", 0.5, 0, 0.5]], "relaxed_in": "r²SCAN", "starting_structure": "a calculated one from the Alexandria database"}, "values": {"plasma_frequency_eV": 3.29, "rms_fermi_velocity_1e5_m_per_s": 3.81, "resistivity_times_mean_free_path_1e-16_ohm_m2": 19.1, "lowest_plasma_frequency_eV": 3.02, "highest_plasma_frequency_eV": 3.72, "resistivity_times_mean_free_path_along_best_axis_1e-16_ohm_m2": 15.4, "resistivity_times_mean_free_path_along_worst_axis_1e-16_ohm_m2": 22.4, "spin_polarisation_of_current_percent": -4}, "ground_state": {"method": "r²SCAN", "program": "dft", "energy_above_hull_meV_per_atom": 72, "magnetic_order": "ferromagnetic", "kind_of_order_is_decided_in_this_method": false}, "notes_on_the_results": {"notes": ["The plasma frequency is 3.72 eV along a, 3.07 along b and 3.02 along c, with a root mean square of 3.29.", "The resistivity times λ is 15.4 × 10⁻¹⁶ Ω m² along a, 21.0 along b and 22.4 along c, with a harmonic mean of 19.1.", "The mean plasma frequency is 2.28 eV for the majority spin and 2.37 eV for the minority spin, which add in squares. In these sums the two spins have 0.53 and 0.29 states per eV and atom, with root-mean-square velocities of 3.30 and 4.60 × 10⁵ m/s. With one relaxation time, the current's spin polarisation is 4%, in favour of the minority spin.", "The remaining notes are on the crystal's structure and ground state.", "The magnetic order is undecided, since the lowest states are too close to rank with confidence. DFT often gives a metal weak moments that the real one lacks, so this one's may not be real."]}, "run_times": {"this_property": ["r²SCAN single point with band energies, 5 runs (6 atoms, 480 k-points, spin-polarised): from 19 s (bands at 79 k-points) to 31 s (bands at 320 k-points) on 16 vCPUs (AMD EPYC), summing to 2.0 min.", "BoltzTraP2, band interpolation and Boltzmann transport, 3 runs (6 atoms, 12 bands): from 4 s (204 irreducible k-points) to 5 s (489 irreducible k-points) on 4 vCPUs (AMD EPYC), summing to 14 s.", "Together these used 32 vCPU-minutes."]}}